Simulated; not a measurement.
{"formula": "Y3Co8Al", "space_group": "R3m", "property": "electric field gradients and quadrupole couplings", "method": {"name": "r²SCAN", "program": "dft", "known_error": "In our tests on 74 crystals, none a known magnet or with a U, 83 quadrupole couplings lay typically 10% from the measured ones, but small ones can be far off, and in four salts with nearly degenerate d orbitals Fe's Mössbauer splittings were mostly 1.6 to 3 times too large."}, "notes": ["The gradients are for atoms at rest. Vzz is the tensor's principal value of largest size. A coupling is the size of eQVzz/h, for the isotope's tabulated quadrupole moment Q (Stone, IAEA, INDC(NDS)-0833, 2021). A site's number counts its element's sites in the structure's order.", "The gradients are those of the magnetic state, whose order, uneven filling of the orbitals or slight distortion can give a site a gradient or an asymmetry that the structure's symmetry forbids. Where it makes a site's atoms differ, the largest is given. An NQR line leaves out the hyperfine field of that order, which would split it.", "The remaining notes are on the crystal's structure and ground state.", "r²SCAN puts the magnetic metals Cr, Fe and Co too low in energy beside many of their compounds, so one that has been made can seem unstable, most of all where that element is among its competing phases.", "r²SCAN can give a metal moments that are too large, or that the real one lacks, and can choose the wrong order."], "caution": "Some of these results are doubtful; see the notes after them.", "values": {"sites": {"Y1": {"Vzz_1e21_V_per_m2": 2.59, "asymmetry": 0.0}, "Y2": {"Vzz_1e21_V_per_m2": -1.63, "asymmetry": 0.0}, "Y3": {"Vzz_1e21_V_per_m2": -2.02, "asymmetry": 0.0}, "Co1": {"Vzz_1e21_V_per_m2": 0.63, "asymmetry": 0.0, "isotope": "59Co", "quadrupole_coupling_size_MHz": 6.38, "highest_NQR_line_MHz": 1.37}, "Co2": {"Vzz_1e21_V_per_m2": -2.84, "asymmetry": 0.0, "isotope": "59Co", "quadrupole_coupling_size_MHz": 28.8, "highest_NQR_line_MHz": 6.18}, "Co3": {"Vzz_1e21_V_per_m2": -4.22, "asymmetry": 0.75, "isotope": "59Co", "quadrupole_coupling_size_MHz": 42.9, "highest_NQR_line_MHz": 8.64}, "Co4": {"Vzz_1e21_V_per_m2": 1.78, "asymmetry": 0.87, "isotope": "59Co", "quadrupole_coupling_size_MHz": 18.1, "highest_NQR_line_MHz": 3.56}, "Al": {"Vzz_1e21_V_per_m2": -0.23, "asymmetry": 0.0, "Vzz_axis": "along c (towards a neighbouring Y)", "isotope": "27Al", "quadrupole_coupling_size_MHz": 0.801, "highest_NQR_line_MHz": 0.24}}}, "structure": {"cell": {"a": 5.004, "c": 24.53}, "sites": [["Y", "3a", 0, 0, 0], ["Y", "3a", 0, 0, 0.1284], ["Y", "3a", 0, 0, 0.5083], ["Co", "3a", 0, 0, 0.3123], ["Co", "3a", 0, 0, 0.8157], ["Co", "9b", 0.1622, 0.8378, 0.9014], ["Co", "9b", 0.168, 0.832, 0.3957], ["Al", "3a", 0, 0, 0.6301]], "relaxed_in": "r²SCAN", "starting_structure": "a calculated one from the Alexandria database"}, "ground_state": {"method": "r²SCAN", "program": "dft", "energy_above_hull_meV_per_atom": 87, "magnetic_order": "ferromagnetic"}, "notes_on_the_results": {"notes": ["By Löwdin's projections, Al's p orbital along the axis of Vzz holds 0.89 electrons, and the two across it 0.88 each on average. These counts move charge from anions to cations, so they compare only between sites with like neighbours, and to about 0.03 electron. In our tests an imbalance of under 0.2 electron followed the gradient poorly.", "At Y1, Y2, Y3, Co1, Co2, Co3 and Co4, a coarser mesh of k-points may change the gradient by up to a quarter, or by 0.04 × 10²¹ V/m² where it is small.", "Where the asymmetry is near 1, Vzz's sign and axis say little."]}, "run_times": {"this_property": ["r²SCAN single point with electric field gradients, 2 runs (12 atoms, spin-polarised): 62 s (1,323 k-points) and 1.7 min (500 k-points) on 16 vCPUs.", "r²SCAN single point (12 atoms, 512 k-points, spin-polarised): 2.1 min on 16 vCPUs (Intel Xeon).", "Together these used 78 vCPU-minutes."]}}